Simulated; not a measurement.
{"film": "amorphous InGaZnO₄ (cooled at 270 K/ps)", "defect": "one added H", "method": "Plane-wave PAW DFT in VASP 6.6.1, with the potentials In_d, Ga_d_GW, Zn, O and H, at 450 eV, in a periodic amorphous cell of about 72 metal atoms, made self-consistent at the one k-point (¼, ¼, ¼). Each run begins with a rough one in PBEsol, which in a charged cell gives a BRMIX warning, as it starts from neutral atoms. Every run is a single point at a structure that r²SCAN relaxed in our DFT code, in a cell that a learned potential had quenched. A defect's structure is a minimum from a search about one site. It needn't be the lowest there, nor its charge the stable one. The cell has one defect for about 100 O, and a uniform background cancels any charge. Its O are matched to the perfect film's by the least movement, which also names any vacant site, and a distance from the defect is from the nearest of that site and its H. r²SCAN and LAK are meta-GGAs, and HSE06 is a screened hybrid. A quadrupole coupling, as NMR sees it, is C_Q = eQV_zz/h, where V_zz is the largest principal value in size of the electric field gradient at the nucleus, with the atoms at rest and no spin. η is that tensor's asymmetry, from 0 to 1, and near 1 the sign of C_Q means little. Q is 2.85783 for ²H, −25.58 for ¹⁷O, 772 for ¹¹⁵In, 107 for ⁷¹Ga and 122 for ⁶⁷Zn, in mb (Pyykkö, Mol. Phys. 116, 1328, 2018), the last good to 8%. The cores are frozen, so their polarisation is left out. The atoms described are any H, any hydroxyl's O, the nearest metal to any H on metal and, where electrons are trapped, the nearby metal or pair of metals whose spheres gain most s electrons in r²SCAN. Beside an H, those must also match the metals that hold the electrons in our DFT code. If that leaves no O or no metal, the most changed one is added, which is that within 4 Å whose 1s level the defect moves most, up or down. In, Ga and Zn count as bonded to O within 2.65, 2.35 and 2.5 Å, and to H within 2.45, 2.2 and 2.25, and H to O within 1.3.", "film's_making": "The film is modelled by 8 cubic, periodic and stoichiometric cells of 168 atoms, with no surface and no hydrogen of their own. A learned potential cooled each from a melt, at 270 K/ps from 1,900 to 700 K, at no pressure. r²SCAN relaxed the cells to zero pressure, though a cube keeps a shear stress of about 1 GPa, and aged them: it put a vacancy (neutral, and +2) or a proton at each O, or a hydride beside each metal atom, relaxed, undid that and relaxed again, and kept any form that was over 0.04 eV lower with no O–O or metal–metal bond. A wider search can still find lower ones. A sputtered or ALD film isn't made so, and its structure may differ.", "known_errors": "Against PySCF's r²SCAN with all electrons in 11 small molecules, the gradients at In, Ga and Zn were on average 10 to 12% too small with the usual potentials, and 2 to 4% with semicore ones, which free the next s and p shells. With either they were about 4% too small at O, and 3% too large at H. In four cells of amorphous InGaZnO₄, semicore potentials raised In's by 10%, Ga's by 9% and Zn's by 4%. No value here is corrected for that. In five defects' cells with the usual potentials, a cutoff of 600 eV or four k-points moved an element's in r²SCAN by under 1% on average. No larger cell was tried, and no second code has repeated a film.", "lab_check": "Against seven measured couplings of Zn, Ga and O in crystalline oxides and hydroxides, r²SCAN's median miss was 20%, which misses our bar of 15%, LAK's 20% and HSE06's 18%. r²SCAN's were 20 to 26% too small at three Ga, 43% at the one Zn, and up to 17% too large at three O. With semicore potentials, which we tried afterwards, its median miss was 18%. We found none at In or H, or in a film.", "series": "Quadrupole couplings: added H atoms in amorphous InGaZnO₄ (cooled at 270 K/ps)", "cell": {"name": "cell 3, site 121", "atoms_with_no_defect": "In24 Ga24 Zn24 O96", "side_Å": 13.01, "film's_density_g/cm³": 5.75}, "charge": "+1", "hydrogen_is": "a hydroxyl", "atoms_within_4_Å_of_the_defect_or_described_below,_by_their_numbers_in_this_cell,_xyz_in_Å": "H 168: 0.00 0.00 0.00; O 164: 0.66 0.68 0.20; O 138: -1.17 -1.12 -1.30; In 14: 0.75 2.28 -1.34; Zn 49: 0.93 1.71 1.99; In 13: 2.78 -0.07 0.17; O 121: -1.32 2.21 -1.33; O 108: 2.06 -1.71 1.16; O 119: -1.20 -1.78 2.06; In 1: -2.20 -2.11 0.19; In 2: -1.69 0.52 -2.53; Zn 55: -1.97 2.41 0.46; O 86: 0.46 0.87 -3.06; O 82: -2.87 0.95 1.56; In 16: 0.52 -3.03 1.53; O 74: 2.78 1.93 -0.79; O 116: 2.78 -0.98 -1.85; Ga 47: -0.64 -2.81 -2.01; O 79: -0.49 3.10 1.68; In 6: -1.73 0.01 3.13; O 110: -0.53 -3.55 -0.28; Ga 35: 1.60 -0.61 -3.22; O 95: -0.01 1.03 3.50; O 111: 2.81 1.28 2.00", "about_this_form": ["A wider search in r²SCAN has since found a lower form at this site and charge.", "The film doesn't go back once this defect is undone, so its changes include a lasting rearrangement."], "nuclei": [{"nucleus": "²H of atom 168", "is": "a hydroxyl's H", "neighbours_(and_how_many_O_each_metal_has)": "nearest O at 0.971 and 2.07 Å; its O has Zn at 2.08 Å (4 O), In at 2.22 Å (6 O), In at 2.25 Å (6 O)", "C_Q_MHz": {"r²SCAN": 0.279, "LAK": 0.279, "HSE06": 0.28}, "η": {"r²SCAN": 0.01, "LAK": 0.01, "HSE06": 0.01}}, {"nucleus": "¹⁷O of atom 164", "is": "a hydroxyl's O", "neighbours_(and_how_many_O_each_metal_has)": "Zn at 2.08 Å (4 O), In at 2.22 Å (6 O), In at 2.25 Å (6 O); H at 0.971 Å", "from_the_defect_Å": 0.97, "in_the_perfect_film": "Zn at 1.99 Å (4 O), In at 2.13 Å (5 O), In at 2.29 Å (5 O), In at 2.37 Å (6 O)", "moved_from_there_Å": 0.3, "in_the_perfect_film_in_r²SCAN": {"C_Q_MHz": -2.46, "η": 0.46}, "C_Q_MHz": {"r²SCAN": -6.44, "LAK": -6.66, "HSE06": -6.48}, "η": {"r²SCAN": 0.11, "LAK": 0.12, "HSE06": 0.08}}, {"nucleus": "⁷¹Ga of atom 47", "is": "the most changed metal within 4 Å", "neighbours": "O at 1.83, 1.87, 1.89 and 1.91 Å; nearest metal In at 2.79 Å", "from_the_defect_Å": 3.52, "in_the_perfect_film": "O at 1.83, 1.83, 1.87 and 1.96 Å; nearest metal Zn at 3.00 Å", "moved_from_there_Å": 0.23, "in_the_perfect_film_in_r²SCAN": {"C_Q_MHz": 20.0, "η": 0.3}, "C_Q_MHz": {"r²SCAN": 17.8, "LAK": 17.9, "HSE06": 18.6}, "η": {"r²SCAN": 0.43, "LAK": 0.43, "HSE06": 0.43}}], "other_atoms_within_4_Å": {"columns": "the atom (and its neighbours), its distance from the defect in Å, C_Q in MHz in the perfect film in r²SCAN, the same here in r²SCAN, LAK and HSE06, and η here in r²SCAN", "rows": ["O 138 (In2Ga) 2.07 5.99 3.66 3.35 3.89 0.42", "In 14 (6 O, was 5 O) 2.74 234 247 246 258 0.80", "Zn 49 (4 O) 2.78 20.5 24.9 25.3 25.7 0.73", "In 13 (6 O) 2.79 -229 -141 -141 -150 0.42", "O 121 (In2Zn, was In2Zn2) 2.90 -2.22 3.59 3.30 3.75 0.11", "O 108 (In2Zn) 2.92 -4.90 -5.09 -4.62 -5.41 0.67", "O 119 (In3Zn) 2.98 3.33 -1.74 -1.65 -1.90 0.94", "In 1 (5 O) 3.05 -229 -260 -256 -276 0.56", "In 2 (5 O) 3.09 245 315 310 333 0.15", "Zn 55 (4 O) 3.15 16.1 16.5 16.9 16.9 0.67", "O 86 (In3Ga) 3.22 -2.86 -3.31 -3.19 -3.37 0.24", "O 82 (InGaZn2, was InGaZn) 3.40 3.10 3.37 3.11 3.54 0.28", "In 16 (5 O) 3.43 218 313 308 334 0.27", "O 74 (In2GaZn) 3.48 -3.51 -2.97 -2.81 -3.12 0.48", "O 116 (InGa2) 3.48 6.70 6.61 6.14 6.85 0.31", "O 79 (GaZn3) 3.56 2.32 2.26 2.19 2.31 0.91", "In 6 (5 O) 3.58 359 275 272 289 0.98", "O 110 (In3Ga, was In2Ga) 3.60 5.22 -3.07 -2.85 -3.18 0.28", "Ga 35 (4 O) 3.65 13.5 17.2 17.2 17.8 0.26", "O 95 (In2Zn2) 3.65 3.66 3.62 3.33 -3.84 1.00", "O 111 (InZn3) 3.68 1.42 1.21 1.18 1.16 0.39"]}, "run_times": ["r²SCAN ground state, with core levels and field gradients, in VASP, 2 runs (168 to 169 atoms): 626 to 702 s each on 16 vCPUs (AMD EPYC, Intel Xeon).", "LAK ground state, with core levels and field gradients, in VASP (169 atoms): 500 s on 16 vCPUs (Intel Xeon).", "HSE06 ground state, with core levels and field gradients, in VASP (169 atoms): 3,390 s on 16 vCPUs (Intel Xeon)."]}